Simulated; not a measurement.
{"formula": "La6CTe5", "space_group": "C2/m", "property": "orbital make-up of the electronic states", "method": {"name": "r²SCAN+rVV10, with Löwdin's projections of the states", "program": "our DFT code", "known_error": "In our tests on 61 crystals, our DFT code and VASP agreed within 0.05 eV on a centre and 1 point on a share nine times in ten, but another choice of orbitals often changes a share by 10 to 60% of itself, and typically moves a centre by 0.1 eV, or by 0.3 for an early metal's d and 0.7 for a metal's p."}, "notes": ["Our DFT code projects the states on free atoms' orbitals, made orthogonal by Löwdin's method, and our own script averages over energy, so counts and shares are approximate.", "A shell's centre is the mean energy of the middle 80% of its filled states, over all its element's atoms, and its marks are the means around their 10% and 90% points. Its count includes its share of the bonds, so a formally empty shell has one too.", "Energies are from the Fermi level, and states are counted down to −12 eV, or −17 for La 5d, C 2p, Te 5s and Te 5p. A shell may have gaps between its marks, so its centre is a mean and needn't be a level. Weight in a distant band can pull a mark far out, and the centre too.", "Densities of states are of both spins, and are converged to about 5%, except beside narrow peaks and in dips. Those at the Fermi level are averaged over about 0.1 eV, so beside a steep edge they take in its tail.", "The rest of the states lies in shells that aren't named, such as most elements' outer s, or in no orbital, as between the atoms. Most metals' empty p shells aren't projected on, so their neighbours' counts and shares take in part of that weight.", "The d shell of La is wide enough to take in part of the neighbours' states, so its weight in the filled states and at the Fermi level can be too high.", "The f shell of La is empty in the free atom, so its count is mixed in from other states, and its weight in the filled states and at the Fermi level depends much on the projection.", "These states are calculated without spin–orbit coupling, which would split Te 5p."], "structure": {"cell": {"a": 7.79, "b": 13.398, "c": 7.705, "beta": 109.47}, "sites": [["La", "4i", 0.213, 0, 0.7701], ["La", "8j", 0.2163, 0.1452, 0.2173], ["C", "2a", 0, 0, 0], ["Te", "2d", 0, 0.5, 0.5], ["Te", "4g", 0, 0.336, 0], ["Te", "4h", 0, 0.1805, 0.5]], "relaxed_in": "r²SCAN+rVV10", "starting_structure": "a calculated one from the Alexandria database"}, "values": {"filled_shells": {"La 5d": {"electrons_per_atom": 2.1, "centre_eV": null, "lower_mark_eV": null, "upper_mark_eV": -0.3}, "La 4f": {"electrons_per_atom": 0.2, "centre_eV": -2.22, "lower_mark_eV": -4.8, "upper_mark_eV": -0.2}, "C 2p": {"electrons_per_atom": 3.2, "centre_eV": -1.83, "lower_mark_eV": -2.1, "upper_mark_eV": -1.7}, "Te 5s": {"electrons_per_atom": 1.6, "centre_eV": -11.94, "lower_mark_eV": -12.3, "upper_mark_eV": -11.7}, "Te 5p": {"electrons_per_atom": 4.4, "centre_eV": -3.67, "lower_mark_eV": null, "upper_mark_eV": -2.7}}, "states_at_the_fermi_level_per_eV_per_atom": 0.57, "mean_states_per_eV_per_atom_in_ranges_from_the_fermi_level": {"−1.5 to 0 eV": 0.22, "−0.3 to 0 eV": 0.53, "0 to 0.3 eV": 0.63, "0 to 1.5 eV": 1.06}, "shares_at_the_fermi_level_percent": {"La 5d": 79, "La 4f": 10, "Te 5p": 5, "C 2p": 1, "the rest": 4}, "states_at_the_fermi_level_per_eV_per_atom_of_its_element": {"La 5d": 0.9, "La 4f": 0.12, "C 2p": 0.057, "Te 5s": 0.005, "Te 5p": 0.073}}, "ground_state": {"method": "r²SCAN+rVV10", "program": "our DFT code", "energy_above_hull_meV_per_atom": 29, "magnetic_order": "none"}, "notes_on_the_results": {"notes": ["Part of La 5d lies far down, among the s bands, which pull its lower mark down to −8.2 eV, and can pull its centre too, which comes out at −2.83 eV, so neither is given as a value.", "Part of Te 5p lies far down, among the s bands, which pull its lower mark down to −4.7 eV, so that isn't given as a value.", "Within 1.5 eV of the Fermi level the density of states, per eV and atom and averaged over about 0.1 eV, is highest (3.87) at the upper end of that range. Unaveraged, it is under 0.002, as in a gap or a very light band, from about −1.63 to −1.13 eV."]}, "run_times": {"this_property": ["Our DFT code, r²SCAN+rVV10 single point with density of states (12 atoms, 180 k-points, 900-point k-mesh for the density of states): 77 s on 16 vCPUs (AMD EPYC)."]}}